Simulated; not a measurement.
{"property": "XPS core-level shifts at a defect", "host": "wurtzite ZnO", "formula": "ZnO", "space_group": "P6_3mc", "defect": "F on a site of O", "symbol": "F_O(+1)", "charge": 1, "series": ["Core-level shifts of the host's atoms around a guest on a site of O in wurtzite ZnO"], "method": "Every value is calculated by DFT, and not measured, in the plane-wave PAW program VASP 6.6.1. The cell has 140 sites, on a lattice from r²SCAN in our DFT code, with one mean-value k-point, a cutoff of 410 eV, a finer grid for the density than usual and the PAW files F, O and Zn. The start is the lowest state of this charge in an earlier search of many sites, shapes and spins, in r²SCAN and HSE06. Its relaxation is in the meta-GGA r²SCAN, as a closed shell. That state's bonds, charges and core levels are used to choose at most three atoms, within 5.5 Å of the defect. On that structure, r²SCAN, the screened hybrid HSE06 and the GGA PBEsol give each one's binding energy as the difference of two total energies (ΔSCF), without and with a whole core hole. Its electron leaves the cell, the valence electrons relax, and the atoms and the other core electrons are held. The hole has no spin, and there is no spin–orbit coupling. Such an energy holds a constant of the PAW file, so only its shift is given, from a reference in the same supercell. Our own code aligns each cell with the perfect one by its far atoms' core levels, and takes out the potential of a charged defect's images, as Kumagai and Oba's point charges (Phys. Rev. B 89, 195205) in the crystal's calculated static permittivity. Bader charges are from critic2, with the smooth valence density summed in the whole density's basins, so they can differ from all-electron ones. The warm-ups start from neutral atoms' density, which in a charged cell draws a harmless warning from VASP's mixer (BRMIX).", "definitions": "A positive shift is to a higher binding energy. It's that between two peaks of one sample, with one Fermi level, in the limit of few defects. A defect that moves the Fermi level also moves all the peaks together, which isn't counted. A charged defect's own potential is counted, with no screening by free carriers or by a nearby defect of the other sign. The initial-state part is from the Kohn–Sham core level in the ground state, and the screening part is the rest, which is negative where the electrons screen the hole better than at the reference. The final state is the one that an SCF with a closed shell reached, and there are no satellites, widths or intensities. Few atoms lie beside a dilute defect, so a shift doesn't show that its peak could be seen. A small v is a vacancy.", "lab_check": "This method missed its lab check, whose mark was a mean miss of 25%. On 36 shifts of a host's atom with one or two known bonds changed, r²SCAN's mean miss was 0.63 eV, or 56% of the measured shifts' mean size (59% in HSE06 and 52% in PBEsol). Of the 34 that were measured at 0.3 eV or more, it gave 33 the right sign and 1 almost no shift, but it gave the smaller shift of Si–H in silicon the wrong sign. All are lines of O, C, Si, Ge or As, so no metal's line was checked, and none was measured at a lone defect in a bulk crystal. They are of the same bond at a surface, at an interface or in a film, where its strain, screening and charge differ. Our shift was too large in 13 of the 14 where our defect was charged (mostly O–H), and too small in 15 of the 22 where it was neutral. On 6 shifts between two forms of a guest, mostly in heavily doped or implanted samples, r²SCAN's mean miss was 2.55 eV (89%), with every sign right. Most of that miss is from two shifts in SiO₂ between forms of opposite charge, which it made about 2.5 times too large.", "known_error": "In our tests in r²SCAN, a cell about twice as large moved 35 shifts at 16 charged defects by a mean 0.02 eV (1.5% of their mean size) and at most 0.08, and 12 shifts at 6 neutral ones by a mean 0.04 eV (6%) and at most 0.15, at a deep defect in silicon. A cutoff of 600 eV with harder PAW files for the light elements moved 20 shifts by a mean 0.01 eV (0.7%). Like atoms' core levels in the perfect cells differ by up to 0.04 eV, and mostly by under 0.01, so a shift of under 0.1 eV means little. Searching 61 defects again, with three times the random moves, found a lower state at 7 of their 183 stable charges (4%).", "notes": ["F's own line isn't given, as this defect is the reference for F's other forms in this crystal."], "lines": [{"line": "Zn 2p", "atom": "Zn4", "which": "the Zn whose bonds the defect changes most, or one of several such, which is on or near a site of its own, 2.2 Å from the nearest part of the defect", "neighbours_in_r²SCAN": "3 O at 1.92 to 1.93 Å and 1 F at 2.17 Å", "Bader_charge_in_r²SCAN_e": 1.28, "against": "the line of Zn in the perfect crystal", "shift_eV": {"r²SCAN": 0.98, "HSE06": 1.03, "PBEsol": 0.9}, "agreement_between_methods": "The three methods agree on the sign. They span 0.13 eV, or 13% of their mean size.", "parts_in_r²SCAN_eV": {"initial_state": 0.94, "screening": 0.04}, "alignment_and_images_included_in_r²SCAN_eV": 0.36, "reference_sites_in_r²SCAN": [{"neighbours": "4 O at 1.97 to 1.98 Å", "Bader_charge_e": 1.27}]}, {"line": "O 1s", "atom": "O10", "which": "of the O at and around the defect, the one with the largest initial-state shift, which is on or near a site of its own, 3.2 Å from the nearest part of the defect", "neighbours_in_r²SCAN": "4 Zn at 1.93 to 1.99 Å", "Bader_charge_in_r²SCAN_e": -1.27, "against": "the line of O in the perfect crystal", "shift_eV": {"r²SCAN": 0.54, "HSE06": 0.56, "PBEsol": 0.51}, "agreement_between_methods": "The three methods agree on the sign. They span 0.05 eV, or 9% of their mean size.", "parts_in_r²SCAN_eV": {"initial_state": 0.53, "screening": 0.01}, "alignment_and_images_included_in_r²SCAN_eV": 0.35, "reference_sites_in_r²SCAN": [{"neighbours": "4 Zn at 1.97 to 1.98 Å", "Bader_charge_e": -1.27}]}], "structure_in_r²SCAN": {"shape": "One F lies on a 4-fold site of O, with 4 Zn at 2.16 to 2.20 Å.", "largest_force_eV_per_Å": 0.03, "triplet_above_the_closed_shell_at_this_structure_and_k_point_eV": 2.03, "nearest_and_most_shifted_atoms": {"columns": "atom, x, y and z (Å from the defect's middle), Bader charge (e), and initial-state shift (eV; O 1s and Zn 2p) from its own site in the perfect crystal, or for one of the defect's own atoms from its reference", "rows": ["F1 0.000 0.000 0.000 -0.80 –", "Zn2 1.776 -1.027 0.683 +1.28 +0.93", "Zn3 -1.778 -1.026 0.683 +1.28 +0.93", "Zn4 0.000 2.058 0.689 +1.28 +0.94", "Zn5 0.000 0.002 -2.197 +1.28 +0.91", "O6 -1.611 -0.931 2.604 -1.27 +0.53", "O7 1.610 -0.931 2.605 -1.27 +0.52", "O8 -1.629 -0.938 -2.593 -1.27 +0.52", "O9 1.629 -0.939 -2.594 -1.27 +0.52", "O10 -0.001 1.864 2.608 -1.27 +0.53", "O11 -0.001 1.883 -2.595 -1.27 +0.52", "O12 3.239 0.010 -0.007 -1.27 +0.52", "O13 -3.240 0.011 -0.007 -1.27 +0.52", "O14 -1.628 2.802 -0.008 -1.27 +0.51", "O15 1.611 -2.812 -0.009 -1.27 +0.52", "O16 -1.612 -2.811 -0.010 -1.27 +0.52"]}, "primitive_cell_Å": ["3.2354 0.0000 0.0000", "-1.6177 2.8020 0.0000", "0.0000 0.0000 5.2115"], "supercell_matrix": [[2, 4, -1], [1, -3, -1], [-4, -3, -1]], "nearest_image_Å": 12.4}, "run_times": ["r²SCAN relaxation in VASP, with core levels and a triplet's single point (140 atoms): 726 s on 16 vCPUs (Intel Xeon).", "r²SCAN relaxation of the perfect cell in VASP, with core levels (140 atoms): 606 s on 16 vCPUs (AMD EPYC).", "r²SCAN single point in VASP, and its Bader charges in critic2, 2 runs (140 atoms): 334 to 525 s each on 16 vCPUs (AMD EPYC).", "r²SCAN single points without a core hole and with each, in VASP, from a semilocal warm-up, 3 runs (140 atoms): 648 to 909 s each on 16 vCPUs (AMD EPYC, Intel Xeon).", "HSE06 single point without a core hole, in VASP, from a semilocal warm-up, 2 runs (140 atoms): 999 to 1,355 s each on 16 vCPUs (AMD EPYC, Intel Xeon).", "HSE06 single point with a core hole, in VASP, from a semilocal warm-up, 4 runs (140 atoms): 1,057 to 2,133 s each on 16 vCPUs (AMD EPYC, Intel Xeon).", "PBEsol single points without a core hole and with each, in VASP, from a semilocal warm-up, 3 runs (140 atoms): 512 to 697 s each on 16 vCPUs (AMD EPYC).", "PBEsol single point without a core hole, in VASP, from a semilocal warm-up (140 atoms): 241 s on 16 vCPUs (AMD EPYC)."]}